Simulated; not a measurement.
{"material": "amorphous Hf₀.₈Sr₀.₂O₁.₅₄N₀.₁₇ on GaN", "family": "amorphous insulators on GaN and silicon carbide", "design": {"channel": "GaN", "host": "Hf", "guest": "Sr", "share": 0.2, "nitrogen": 0.1}, "what": "one periodic stack of amorphous Hf₀.₈Sr₀.₂O₁.₅₄N₀.₁₇ and GaN(0001), with two interfaces", "formula": "Ga120Hf32Sr8H18N128O69", "method": "Quenched from the melt with the learned potential PET-MAD, and partly relaxed in r²SCAN with the channel's inner planes held. The barriers use this stack's line-up, HSE06 edges for the channel, and dielectric-dependent PBE0 edges for the vibrating glass. The channel is two mirrored halves, whose backs are capped with hydrogen and face each other across a gap.", "check_against_measurements": {"summary": "Barriers for holes were compared with 18 photoemission values from three groups, mostly of simple oxides on GaN. A change of insulator within one group's values was 0.63 eV off, against 1.03 eV for predicting no change, but among the metal oxides alone it was hardly better than predicting no change. Barriers for electrons failed the same check (1.6 eV off, no better than no change), and oxynitrides, the interface's own dipole and the other properties are unchecked.", "properties": {"barrier for holes": {"bar": "missed, with an error in a change of 0.63 eV, where 0.5 was allowed and predicting no change gives 1.03", "least_change_taken_as_resolved": "0.65 eV"}}, "failed": {"barrier for electrons": "an error in a change of 1.63 eV, against a bar of 0.50 and 1.60 for predicting no change"}}, "known_limit": "Against 12 measured cases on GaN and SiC, ten of this method's conduction edges were within about 0.8 eV, as often high as low. MgO's was about 3 eV too low, and that of an oxide of Al and Ti 1.5 eV too high. So a change in the barrier for electrons between insulators was no better than predicting none.", "caveats": ["By our own rule, a cell is partly crystallised if its cations' strongest Bragg peak is over half a perfect crystal's. Glassy ones have 0.15 to 0.4 of it, and some lie between.", "The hybrid's gaps of these glasses can miss those of real films by about 2 eV either way. Silica's is 9.9 eV against a measured 8.9 (Afanas'ev and Stesmans, 2000), and MgO's barriers on GaN are 2.3 eV for holes and 0.1 for electrons, against a measured 1.2 and 2.8 (Supardan and colleagues, 2019)."], "against_photoemission": "This very pair wasn't compared. In the check's HfO₂ on GaN, the barrier for holes is 0.31 eV above the median of 2 series of measurements (whose values span 1.3 eV). Nitrogen moves the valence edge, and this design may miss by another amount.", "quench_ps": 13.8, "partly_crystallised": false, "strongest_bragg_peak_of_the_cations": 0.206, "barriers_ev": {"electrons": 1.864, "holes": 0.3}, "r2scan_gap_at_one_k_point_ev": 1.868, "largest_force_left_ev_angstrom": 0.06, "structure_from_learned_potential": {"lattice_angstrom": [[9.567, 5.524, 0.0], [-9.567, 5.524, 0.0], [0.0, 0.0, 46.941]], "sites_fractional": [["Ga", 0.0062, 0.5066, 0.5985], ["Ga", 0.1764, 0.8354, 0.5988], ["Ga", 0.0035, 0.0044, 0.5997], ["Ga", 0.166, 0.3373, 0.5943], ["Ga", 0.3422, 0.6666, 0.5999], ["Ga", 0.3337, 0.1628, 0.5983], ["Ga", 0.5016, 0.4978, 0.5955], ["Ga", 0.6732, 0.8402, 0.5979], ["Ga", 0.5035, 0.0051, 0.5995], ["Ga", 0.6688, 0.3359, 0.5994], ["Ga", 0.8367, 0.6709, 0.5891], ["Ga", 0.8331, 0.1694, 0.5975], ["N", 0.1754, 0.6689, 0.5851], ["N", 0.3373, 0.0003, 0.5837], ["N", 0.1675, 0.1674, 0.5841], ["N", 0.3377, 0.5029, 0.5829], ["N", 0.5049, 0.8375, 0.5852], ["N", 0.5012, 0.3305, 0.5842], ["N", 0.6689, 0.6705, 0.5831], ["N", 0.839, 0.0048, 0.5848], ["N", 0.6685, 0.1698, 0.5841], ["N", 0.837, 0.5034, 0.584], ["N", 0.0068, 0.8379, 0.5847], ["N", 0.9962, 0.3366, 0.5831], ["Ga", 0.1684, 0.667, 0.5431], ["Ga", 0.3347, 0.0004, 0.5426], ["Ga", 0.1671, 0.1664, 0.5425], ["Ga", 0.3338, 0.5013, 0.5419], ["Ga", 0.4999, 0.8341, 0.5433], ["Ga", 0.5, 0.3318, 0.5426], ["Ga", 0.665, 0.6674, 0.5411], ["Ga", 0.8345, 0.001, 0.5428], ["Ga", 0.6663, 0.1664, 0.5428], ["Ga", 0.8336, 0.4977, 0.5418], ["Ga", 0.0037, 0.8366, 0.5419], ["Ga", 0.9986, 0.3334, 0.542], ["N", 0.0, 0.5, 0.5288], ["N", 0.1667, 0.8333, 0.5288], ["N", 0.0, 0.0, 0.5288], ["N", 0.1667, 0.3333, 0.5288], ["N", 0.3333, 0.6667, 0.5288], ["N", 0.3333, 0.1667, 0.5288], ["N", 0.5, 0.5, 0.5288], ["N", 0.6667, 0.8333, 0.5288], ["N", 0.5, 0.0, 0.5288], ["N", 0.6667, 0.3333, 0.5288], ["N", 0.8333, 0.6667, 0.5288], ["N", 0.8333, 0.1667, 0.5288], ["Ga", 0.0, 0.5, 0.4871], ["Ga", 0.1667, 0.8333, 0.4871], ["Ga", 0.0, 0.0, 0.4871], ["Ga", 0.1667, 0.3333, 0.4871], ["Ga", 0.3333, 0.6667, 0.4871], ["Ga", 0.3333, 0.1667, 0.4871], ["Ga", 0.5, 0.5, 0.4871], ["Ga", 0.6667, 0.8333, 0.4871], ["Ga", 0.5, 0.0, 0.4871], ["Ga", 0.6667, 0.3333, 0.4871], ["Ga", 0.8333, 0.6667, 0.4871], ["Ga", 0.8333, 0.1667, 0.4871], ["N", 0.1667, 0.6667, 0.4734], ["N", 0.3333, 1.0, 0.4734], ["N", 0.1667, 0.1667, 0.4734], ["N", 0.3333, 0.5, 0.4734], ["N", 0.5, 0.8333, 0.4734], ["N", 0.5, 0.3333, 0.4734], ["N", 0.6667, 0.6667, 0.4734], ["N", 0.8333, 1.0, 0.4734], ["N", 0.6667, 0.1667, 0.4734], ["N", 0.8333, 0.5, 0.4734], ["N", 0.0, 0.8333, 0.4734], ["N", 1.0, 0.3333, 0.4734], ["Ga", 0.1667, 0.6667, 0.4317], ["Ga", 0.3333, 1.0, 0.4317], ["Ga", 0.1667, 0.1667, 0.4317], ["Ga", 0.3333, 0.5, 0.4317], ["Ga", 0.5, 0.8333, 0.4317], ["Ga", 0.5, 0.3333, 0.4317], ["Ga", 0.6667, 0.6667, 0.4317], ["Ga", 0.8333, 1.0, 0.4317], ["Ga", 0.6667, 0.1667, 0.4317], ["Ga", 0.8333, 0.5, 0.4317], ["Ga", 0.0, 0.8333, 0.4317], ["Ga", 1.0, 0.3333, 0.4317], ["N", 0.0, 0.5, 0.4181], ["N", 0.1667, 0.8333, 0.4181], ["N", 0.0, 0.0, 0.4181], ["N", 0.1667, 0.3333, 0.4181], ["N", 0.3333, 0.6667, 0.4181], ["N", 0.3333, 0.1667, 0.4181], ["N", 0.5, 0.5, 0.4181], ["N", 0.6667, 0.8333, 0.4181], ["N", 0.5, 0.0, 0.4181], ["N", 0.6667, 0.3333, 0.4181], ["N", 0.8333, 0.6667, 0.4181], ["N", 0.8333, 0.1667, 0.4181], ["Ga", 0.0, 0.5, 0.3764], ["Ga", 0.1667, 0.8333, 0.3764], ["Ga", 0.0, 0.0, 0.3764], ["Ga", 0.1667, 0.3333, 0.3764], ["Ga", 0.3333, 0.6667, 0.3764], ["Ga", 0.3333, 0.1667, 0.3764], ["Ga", 0.5, 0.5, 0.3764], ["Ga", 0.6667, 0.8333, 0.3764], ["Ga", 0.5, 0.0, 0.3764], ["Ga", 0.6667, 0.3333, 0.3764], ["Ga", 0.8333, 0.6667, 0.3764], ["Ga", 0.8333, 0.1667, 0.3764], ["N", 0.1667, 0.6667, 0.3628], ["N", 0.3333, 1.0, 0.3628], ["N", 0.1667, 0.1667, 0.3628], ["N", 0.3333, 0.5, 0.3628], ["N", 0.5, 0.8333, 0.3628], ["N", 0.5, 0.3333, 0.3628], ["N", 0.6667, 0.6667, 0.3628], ["N", 0.8333, 1.0, 0.3628], ["N", 0.6667, 0.1667, 0.3628], ["N", 0.8333, 0.5, 0.3628], ["N", 0.0, 0.8333, 0.3628], ["N", 1.0, 0.3333, 0.3628], ["H", 0.3333, 1.0, 0.341], ["H", 0.1667, 0.1667, 0.341], ["H", 0.3333, 0.5, 0.341], ["H", 0.5, 0.8333, 0.341], ["H", 0.6667, 0.6667, 0.341], ["H", 0.6667, 0.1667, 0.341], ["H", 0.8333, 0.5, 0.341], ["H", 0.0, 0.8333, 0.341], ["H", 1.0, 0.3333, 0.341], ["Ga", 0.993, 0.4989, 0.0019], ["Ga", 0.1611, 0.8316, 0.0026], ["Ga", 0.9946, 0.0013, 0.0017], ["Ga", 0.1658, 0.3341, 0.0007], ["Ga", 0.3266, 0.6609, 0.9999], ["Ga", 0.3266, 0.167, 0.0009], ["Ga", 0.4977, 0.5003, 0.0015], ["Ga", 0.6605, 0.8327, 0.0034], ["Ga", 0.4969, 0.0015, 0.0011], ["Ga", 0.6661, 0.3366, 0.9973], ["Ga", 0.8286, 0.6717, 0.9992], ["Ga", 0.8329, 0.1715, 0.9972], ["N", 0.1628, 0.6655, 0.0143], ["N", 0.3294, 0.0006, 0.0139], ["N", 0.1616, 0.1661, 0.0147], ["N", 0.3314, 0.4994, 0.0146], ["N", 0.4914, 0.8319, 0.0141], ["N", 0.4977, 0.3311, 0.0127], ["N", 0.6626, 0.6667, 0.0149], ["N", 0.8284, 0.0039, 0.0137], ["N", 0.6649, 0.1697, 0.0122], ["N", 0.8271, 0.5034, 0.0134], ["N", 0.9955, 0.8343, 0.0138], ["N", 0.9988, 0.334, 0.0136], ["Ga", 0.1666, 0.6661, 0.0557], ["Ga", 0.3333, 0.0004, 0.0557], ["Ga", 0.1663, 0.1668, 0.0558], ["Ga", 0.3332, 0.5, 0.0558], ["Ga", 0.4983, 0.8329, 0.0557], ["Ga", 0.5006, 0.3329, 0.0549], ["Ga", 0.6665, 0.6663, 0.056], ["Ga", 0.8331, 0.0017, 0.0554], ["Ga", 0.6674, 0.1679, 0.0545], ["Ga", 0.8319, 0.5004, 0.0551], ["Ga", 0.9988, 0.833, 0.0556], ["Ga", 0.9998, 0.3328, 0.0552], ["N", 0.0, 0.5, 0.069], ["N", 0.1667, 0.8333, 0.069], ["N", 0.0, 0.0, 0.069], ["N", 0.1667, 0.3333, 0.069], ["N", 0.3333, 0.6667, 0.069], ["N", 0.3333, 0.1667, 0.069], ["N", 0.5, 0.5, 0.069], ["N", 0.6667, 0.8333, 0.069], ["N", 0.5, 0.0, 0.069], ["N", 0.6667, 0.3333, 0.069], ["N", 0.8333, 0.6667, 0.069], ["N", 0.8333, 0.1667, 0.069], ["Ga", 0.0, 0.5, 0.1107], ["Ga", 0.1667, 0.8333, 0.1107], ["Ga", 0.0, 0.0, 0.1107], ["Ga", 0.1667, 0.3333, 0.1107], ["Ga", 0.3333, 0.6667, 0.1107], ["Ga", 0.3333, 0.1667, 0.1107], ["Ga", 0.5, 0.5, 0.1107], ["Ga", 0.6667, 0.8333, 0.1107], ["Ga", 0.5, 0.0, 0.1107], ["Ga", 0.6667, 0.3333, 0.1107], ["Ga", 0.8333, 0.6667, 0.1107], ["Ga", 0.8333, 0.1667, 0.1107], ["N", 0.1667, 0.6667, 0.1243], ["N", 0.3333, 1.0, 0.1243], ["N", 0.1667, 0.1667, 0.1243], ["N", 0.3333, 0.5, 0.1243], ["N", 0.5, 0.8333, 0.1243], ["N", 0.5, 0.3333, 0.1243], ["N", 0.6667, 0.6667, 0.1243], ["N", 0.8333, 1.0, 0.1243], ["N", 0.6667, 0.1667, 0.1243], ["N", 0.8333, 0.5, 0.1243], ["N", 0.0, 0.8333, 0.1243], ["N", 1.0, 0.3333, 0.1243], ["Ga", 0.1667, 0.6667, 0.166], ["Ga", 0.3333, 1.0, 0.166], ["Ga", 0.1667, 0.1667, 0.166], ["Ga", 0.3333, 0.5, 0.166], ["Ga", 0.5, 0.8333, 0.166], ["Ga", 0.5, 0.3333, 0.166], ["Ga", 0.6667, 0.6667, 0.166], ["Ga", 0.8333, 1.0, 0.166], ["Ga", 0.6667, 0.1667, 0.166], ["Ga", 0.8333, 0.5, 0.166], ["Ga", 0.0, 0.8333, 0.166], ["Ga", 1.0, 0.3333, 0.166], ["N", 0.0, 0.5, 0.1796], ["N", 0.1667, 0.8333, 0.1796], ["N", 0.0, 0.0, 0.1796], ["N", 0.1667, 0.3333, 0.1796], ["N", 0.3333, 0.6667, 0.1796], ["N", 0.3333, 0.1667, 0.1796], ["N", 0.5, 0.5, 0.1796], ["N", 0.6667, 0.8333, 0.1796], ["N", 0.5, 0.0, 0.1796], ["N", 0.6667, 0.3333, 0.1796], ["N", 0.8333, 0.6667, 0.1796], ["N", 0.8333, 0.1667, 0.1796], ["Ga", 0.0, 0.5, 0.2213], ["Ga", 0.1667, 0.8333, 0.2213], ["Ga", 0.0, 0.0, 0.2213], ["Ga", 0.1667, 0.3333, 0.2213], ["Ga", 0.3333, 0.6667, 0.2213], ["Ga", 0.3333, 0.1667, 0.2213], ["Ga", 0.5, 0.5, 0.2213], ["Ga", 0.6667, 0.8333, 0.2213], ["Ga", 0.5, 0.0, 0.2213], ["Ga", 0.6667, 0.3333, 0.2213], ["Ga", 0.8333, 0.6667, 0.2213], ["Ga", 0.8333, 0.1667, 0.2213], ["N", 0.1667, 0.6667, 0.2349], ["N", 0.3333, 1.0, 0.2349], ["N", 0.1667, 0.1667, 0.2349], ["N", 0.3333, 0.5, 0.2349], ["N", 0.5, 0.8333, 0.2349], ["N", 0.5, 0.3333, 0.2349], ["N", 0.6667, 0.6667, 0.2349], ["N", 0.8333, 1.0, 0.2349], ["N", 0.6667, 0.1667, 0.2349], ["N", 0.8333, 0.5, 0.2349], ["N", 0.0, 0.8333, 0.2349], ["N", 1.0, 0.3333, 0.2349], ["H", 0.3333, 1.0, 0.2567], ["H", 0.1667, 0.1667, 0.2567], ["H", 0.3333, 0.5, 0.2567], ["H", 0.5, 0.8333, 0.2567], ["H", 0.6667, 0.6667, 0.2567], ["H", 0.6667, 0.1667, 0.2567], ["H", 0.8333, 0.5, 0.2567], ["H", 0.0, 0.8333, 0.2567], ["H", 1.0, 0.3333, 0.2567], ["O", 0.9684, 0.0195, 0.9074], ["Hf", 0.8461, 0.3459, 0.9316], ["Sr", 0.2824, 0.3121, 0.8573], ["O", 0.3694, 0.0493, 0.7388], ["Hf", 0.4866, 0.8264, 0.9388], ["O", 0.5082, 0.4751, 0.9083], ["O", 0.5028, 0.4953, 0.9619], ["Hf", 0.0852, 0.836, 0.8175], ["O", 0.6952, 0.8347, 0.6373], ["O", 0.048, 0.8169, 0.6872], ["O", 0.2192, 0.0511, 0.9114], ["O", 0.833, 0.1741, 0.6384], ["Hf", 0.0508, 0.5219, 0.8164], ["N", 0.316, 0.6404, 0.9592], ["Hf", 0.141, 0.1541, 0.9356], ["N", 0.2926, 0.9409, 0.8062], ["O", 0.785, 0.0733, 0.8404], ["Hf", 0.4125, 0.0905, 0.8357], ["O", 0.113, 0.3873, 0.7372], ["O", 0.3852, 0.6711, 0.6387], ["O", 0.6504, 0.4521, 0.797], ["O", 0.98, 0.0076, 0.962], ["Hf", 0.7633, 0.1636, 0.8021], ["Hf", 0.6616, 0.4077, 0.8382], ["O", 0.3965, 0.2174, 0.8032], ["N", 0.2864, 0.2437, 0.7538], ["Sr", 0.8522, 0.5601, 0.6698], ["Hf", 0.4188, 0.2399, 0.718], ["O", 0.6927, 0.3472, 0.6375], ["O", 0.7617, 0.732, 0.7417], ["N", 0.3154, 0.8271, 0.9152], ["Hf", 0.8081, 0.8812, 0.9363], ["O", 0.1726, 0.4695, 0.8367], ["O", 0.4849, 0.2773, 0.8578], ["O", 0.6909, 0.8516, 0.8668], ["O", 0.9524, 0.0599, 0.7304], ["Hf", 0.8903, 0.9193, 0.7632], ["O", 0.8623, 0.4625, 0.847], ["O", 0.9174, 0.35, 0.7946], ["O", 0.2881, 0.7309, 0.7251], ["O", 0.0007, 0.9861, 0.6394], ["Hf", 0.9629, 0.5832, 0.8816], ["O", 0.0147, 0.7645, 0.9014], ["O", 0.8967, 0.5607, 0.7416], ["O", 0.398, 0.4585, 0.8141], ["O", 0.584, 0.4339, 0.744], ["O", 0.0645, 0.2529, 0.6845], ["Hf", 0.4463, 0.393, 0.7786], ["Hf", 0.3526, 0.4808, 0.9347], ["O", 0.1895, 0.8447, 0.6377], ["Hf", 0.5722, 0.5941, 0.7194], ["O", 0.7958, 0.7604, 0.795], ["N", 0.222, 0.6153, 0.7879], ["Hf", 0.6799, 0.036, 0.8768], ["Hf", 0.5551, 0.6694, 0.6568], ["O", 0.9837, 0.508, 0.9628], ["O", 0.7351, 0.7161, 0.9109], ["O", 0.9468, 0.8724, 0.8437], ["Sr", 0.1053, 0.7833, 0.7328], ["Hf", 0.6539, 0.1825, 0.6643], ["O", 0.6893, 0.3664, 0.9573], ["Hf", 0.1481, 0.9737, 0.6601], ["Hf", 0.9931, 0.3425, 0.6559], ["N", 0.0534, 0.5098, 0.9079], ["Hf", 0.5797, 0.6548, 0.8809], ["O", 0.684, 0.1317, 0.7645], ["Hf", 0.3042, 0.9792, 0.9399], ["Hf", 0.6756, 0.5281, 0.9348], ["O", 0.3052, 0.1354, 0.6366], ["Hf", 0.2639, 0.5753, 0.7491], ["Sr", 0.3643, 0.8251, 0.67], ["O", 0.5508, 0.2384, 0.6913], ["O", 0.4441, 0.665, 0.912], ["Sr", 0.3103, 0.3269, 0.6583], ["O", 0.6263, 0.1975, 0.8251], ["N", 0.1319, 0.714, 0.8507], ["O", 0.7884, 0.4801, 0.9082], ["O", 0.6693, 0.9378, 0.9158], ["O", 0.517, 0.0252, 0.6384], ["O", 0.0094, 0.5152, 0.6379], ["Hf", 0.7563, 0.8706, 0.825], ["O", 0.6417, 0.0326, 0.6914], ["O", 0.4403, 0.5708, 0.7579], ["Sr", 0.8359, 0.9978, 0.6767], ["O", 0.9663, 0.6477, 0.7986], ["O", 0.4718, 0.9666, 0.8638], ["O", 0.2317, 0.1317, 0.6958], ["O", 0.1584, 0.8229, 0.962], ["O", 0.8445, 0.2071, 0.9589], ["O", 0.3959, 0.4108, 0.7054], ["Sr", 0.8601, 0.3282, 0.7363], ["Hf", 0.796, 0.599, 0.7711], ["N", 0.0686, 0.9279, 0.7753], ["O", 0.2923, 0.1379, 0.9616], ["O", 0.8358, 0.0176, 0.7917], ["O", 0.8512, 0.3402, 0.6843], ["O", 0.8057, 0.6976, 0.9605], ["O", 0.2163, 0.0384, 0.8536], ["O", 0.6472, 0.8351, 0.964], ["O", 0.6743, 0.6167, 0.6832], ["O", 0.2261, 0.3173, 0.9088], ["O", 0.514, 0.5033, 0.6342], ["Hf", 0.3123, 0.7686, 0.873], ["O", 0.15, 0.3555, 0.6321], ["Hf", 0.279, 0.0642, 0.7743], ["Hf", 0.1349, 0.228, 0.7223], ["Hf", 0.055, 0.934, 0.8813], ["O", 0.1933, 0.3268, 0.9619], ["O", 0.5607, 0.7863, 0.8116], ["O", 0.6508, 0.5736, 0.8529], ["Sr", 0.5247, 0.9473, 0.7359], ["Hf", 0.3689, 0.6172, 0.816], ["O", 0.5112, 0.7145, 0.6972], ["Hf", 0.149, 0.6464, 0.94], ["O", 0.7642, 0.2106, 0.8986], ["O", 0.4737, 0.9881, 0.9607], ["O", 0.4053, 0.6625, 0.8595]]}, "structure_after_r2scan": {"lattice_angstrom": [[9.567, 5.524, 0.0], [-9.567, 5.524, 0.0], [0.0, 0.0, 46.941]], "sites_fractional": [["Ga", 0.0101, 0.506, 0.5999], ["Ga", 0.1779, 0.8351, 0.5968], ["Ga", 0.0058, 0.0017, 0.6001], ["Ga", 0.1689, 0.3369, 0.5948], ["Ga", 0.345, 0.6664, 0.5995], ["Ga", 0.3358, 0.1611, 0.5979], ["Ga", 0.504, 0.4986, 0.5966], ["Ga", 0.674, 0.8389, 0.5984], ["Ga", 0.5047, 0.0026, 0.6002], ["Ga", 0.6714, 0.3333, 0.5999], ["Ga", 0.8379, 0.6697, 0.5898], ["Ga", 0.8346, 0.1672, 0.5974], ["N", 0.1765, 0.6667, 0.5848], ["N", 0.3409, 0.0005, 0.5831], ["N", 0.1689, 0.1663, 0.5843], ["N", 0.3399, 0.5018, 0.5829], ["N", 0.507, 0.8367, 0.585], ["N", 0.5041, 0.3313, 0.5847], ["N", 0.6705, 0.6699, 0.5834], ["N", 0.8411, 0.0026, 0.5849], ["N", 0.67, 0.1678, 0.5841], ["N", 0.8406, 0.5028, 0.5848], ["N", 0.0074, 0.8368, 0.5842], ["N", 0.9987, 0.3361, 0.5836], ["Ga", 0.1683, 0.666, 0.5431], ["Ga", 0.3356, 0.0007, 0.5424], ["Ga", 0.167, 0.1662, 0.5428], ["Ga", 0.3342, 0.5011, 0.5421], ["Ga", 0.5003, 0.8344, 0.5434], ["Ga", 0.5004, 0.3323, 0.543], ["Ga", 0.6651, 0.6673, 0.5416], ["Ga", 0.8347, 0.0007, 0.543], ["Ga", 0.6662, 0.166, 0.543], ["Ga", 0.8341, 0.4976, 0.5423], ["Ga", 0.0032, 0.8364, 0.5419], ["Ga", 0.999, 0.3336, 0.5424], ["N", 0.0, 0.5, 0.5288], ["N", 0.1667, 0.8333, 0.5288], ["N", 0.0, 0.0, 0.5288], ["N", 0.1667, 0.3333, 0.5288], ["N", 0.3333, 0.6667, 0.5288], ["N", 0.3333, 0.1667, 0.5288], ["N", 0.5, 0.5, 0.5288], ["N", 0.6667, 0.8333, 0.5288], ["N", 0.5, 0.0, 0.5288], ["N", 0.6667, 0.3333, 0.5288], ["N", 0.8333, 0.6667, 0.5288], ["N", 0.8333, 0.1667, 0.5288], ["Ga", 0.0, 0.5, 0.4871], ["Ga", 0.1667, 0.8333, 0.4871], ["Ga", 0.0, 0.0, 0.4871], ["Ga", 0.1667, 0.3333, 0.4871], ["Ga", 0.3333, 0.6667, 0.4871], ["Ga", 0.3333, 0.1667, 0.4871], ["Ga", 0.5, 0.5, 0.4871], ["Ga", 0.6667, 0.8333, 0.4871], ["Ga", 0.5, 0.0, 0.4871], ["Ga", 0.6667, 0.3333, 0.4871], ["Ga", 0.8333, 0.6667, 0.4871], ["Ga", 0.8333, 0.1667, 0.4871], ["N", 0.1667, 0.6667, 0.4734], ["N", 0.3333, 1.0, 0.4734], ["N", 0.1667, 0.1667, 0.4734], ["N", 0.3333, 0.5, 0.4734], ["N", 0.5, 0.8333, 0.4734], ["N", 0.5, 0.3333, 0.4734], ["N", 0.6667, 0.6667, 0.4734], ["N", 0.8333, 1.0, 0.4734], ["N", 0.6667, 0.1667, 0.4734], ["N", 0.8333, 0.5, 0.4734], ["N", 0.0, 0.8333, 0.4734], ["N", 1.0, 0.3333, 0.4734], ["Ga", 0.1667, 0.6667, 0.4317], ["Ga", 0.3333, 1.0, 0.4317], ["Ga", 0.1667, 0.1667, 0.4317], ["Ga", 0.3333, 0.5, 0.4317], ["Ga", 0.5, 0.8333, 0.4317], ["Ga", 0.5, 0.3333, 0.4317], ["Ga", 0.6667, 0.6667, 0.4317], ["Ga", 0.8333, 1.0, 0.4317], ["Ga", 0.6667, 0.1667, 0.4317], ["Ga", 0.8333, 0.5, 0.4317], ["Ga", 0.0, 0.8333, 0.4317], ["Ga", 1.0, 0.3333, 0.4317], ["N", 0.0, 0.5, 0.4181], ["N", 0.1667, 0.8333, 0.4181], ["N", 0.0, 0.0, 0.4181], ["N", 0.1667, 0.3333, 0.4181], ["N", 0.3333, 0.6667, 0.4181], ["N", 0.3333, 0.1667, 0.4181], ["N", 0.5, 0.5, 0.4181], ["N", 0.6667, 0.8333, 0.4181], ["N", 0.5, 0.0, 0.4181], ["N", 0.6667, 0.3333, 0.4181], ["N", 0.8333, 0.6667, 0.4181], ["N", 0.8333, 0.1667, 0.4181], ["Ga", 0.0, 0.5, 0.3764], ["Ga", 0.1667, 0.8333, 0.3764], ["Ga", 0.0, 0.0, 0.3764], ["Ga", 0.1667, 0.3333, 0.3764], ["Ga", 0.3333, 0.6667, 0.3764], ["Ga", 0.3333, 0.1667, 0.3764], ["Ga", 0.5, 0.5, 0.3764], ["Ga", 0.6667, 0.8333, 0.3764], ["Ga", 0.5, 0.0, 0.3764], ["Ga", 0.6667, 0.3333, 0.3764], ["Ga", 0.8333, 0.6667, 0.3764], ["Ga", 0.8333, 0.1667, 0.3764], ["N", 0.1667, 0.6667, 0.3628], ["N", 0.3333, 1.0, 0.3628], ["N", 0.1667, 0.1667, 0.3628], ["N", 0.3333, 0.5, 0.3628], ["N", 0.5, 0.8333, 0.3628], ["N", 0.5, 0.3333, 0.3628], ["N", 0.6667, 0.6667, 0.3628], ["N", 0.8333, 1.0, 0.3628], ["N", 0.6667, 0.1667, 0.3628], ["N", 0.8333, 0.5, 0.3628], ["N", 0.0, 0.8333, 0.3628], ["N", 1.0, 0.3333, 0.3628], ["H", 0.3333, 1.0, 0.341], ["H", 0.1667, 0.1667, 0.341], ["H", 0.3333, 0.5, 0.341], ["H", 0.5, 0.8333, 0.341], ["H", 0.6667, 0.6667, 0.341], ["H", 0.6667, 0.1667, 0.341], ["H", 0.8333, 0.5, 0.341], ["H", 0.0, 0.8333, 0.341], ["H", 1.0, 0.3333, 0.341], ["Ga", 0.9917, 0.4972, 0.0013], ["Ga", 0.1601, 0.8304, 0.0017], ["Ga", 0.9929, 0.9996, 0.0011], ["Ga", 0.1647, 0.332, 0.0001], ["Ga", 0.3249, 0.6584, 0.9991], ["Ga", 0.3251, 0.1648, 0.0001], ["Ga", 0.4967, 0.4988, 0.0009], ["Ga", 0.6592, 0.8308, 0.0029], ["Ga", 0.4958, 0.9994, 0.0005], ["Ga", 0.6648, 0.3345, 0.9971], ["Ga", 0.8273, 0.6692, 0.9989], ["Ga", 0.8315, 0.1696, 0.9971], ["N", 0.1615, 0.6642, 0.014], ["N", 0.3285, 0.999, 0.0136], ["N", 0.1605, 0.1642, 0.0143], ["N", 0.3304, 0.4973, 0.0143], ["N", 0.4904, 0.8302, 0.0138], ["N", 0.4964, 0.3294, 0.0125], ["N", 0.6618, 0.6651, 0.0147], ["N", 0.827, 0.002, 0.0136], ["N", 0.6636, 0.1678, 0.0121], ["N", 0.826, 0.5014, 0.0133], ["N", 0.9945, 0.8328, 0.0135], ["N", 0.9981, 0.3327, 0.0133], ["Ga", 0.1665, 0.6661, 0.0554], ["Ga", 0.3331, 0.0002, 0.0553], ["Ga", 0.1662, 0.1667, 0.0555], ["Ga", 0.333, 0.4998, 0.0554], ["Ga", 0.4979, 0.8327, 0.0554], ["Ga", 0.5002, 0.3326, 0.0546], ["Ga", 0.6664, 0.6661, 0.0557], ["Ga", 0.8328, 0.0015, 0.0552], ["Ga", 0.667, 0.1676, 0.0543], ["Ga", 0.8317, 0.5003, 0.0548], ["Ga", 0.9987, 0.8329, 0.0553], ["Ga", 0.9999, 0.3328, 0.0549], ["N", 0.0, 0.5, 0.069], ["N", 0.1667, 0.8333, 0.069], ["N", 0.0, 0.0, 0.069], ["N", 0.1667, 0.3333, 0.069], ["N", 0.3333, 0.6667, 0.069], ["N", 0.3333, 0.1667, 0.069], ["N", 0.5, 0.5, 0.069], ["N", 0.6667, 0.8333, 0.069], ["N", 0.5, 0.0, 0.069], ["N", 0.6667, 0.3333, 0.069], ["N", 0.8333, 0.6667, 0.069], ["N", 0.8333, 0.1667, 0.069], ["Ga", 0.0, 0.5, 0.1107], ["Ga", 0.1667, 0.8333, 0.1107], ["Ga", 0.0, 0.0, 0.1107], ["Ga", 0.1667, 0.3333, 0.1107], ["Ga", 0.3333, 0.6667, 0.1107], ["Ga", 0.3333, 0.1667, 0.1107], ["Ga", 0.5, 0.5, 0.1107], ["Ga", 0.6667, 0.8333, 0.1107], ["Ga", 0.5, 0.0, 0.1107], ["Ga", 0.6667, 0.3333, 0.1107], ["Ga", 0.8333, 0.6667, 0.1107], ["Ga", 0.8333, 0.1667, 0.1107], ["N", 0.1667, 0.6667, 0.1243], ["N", 0.3333, 1.0, 0.1243], ["N", 0.1667, 0.1667, 0.1243], ["N", 0.3333, 0.5, 0.1243], ["N", 0.5, 0.8333, 0.1243], ["N", 0.5, 0.3333, 0.1243], ["N", 0.6667, 0.6667, 0.1243], ["N", 0.8333, 1.0, 0.1243], ["N", 0.6667, 0.1667, 0.1243], ["N", 0.8333, 0.5, 0.1243], ["N", 0.0, 0.8333, 0.1243], ["N", 1.0, 0.3333, 0.1243], ["Ga", 0.1667, 0.6667, 0.166], ["Ga", 0.3333, 1.0, 0.166], ["Ga", 0.1667, 0.1667, 0.166], ["Ga", 0.3333, 0.5, 0.166], ["Ga", 0.5, 0.8333, 0.166], ["Ga", 0.5, 0.3333, 0.166], ["Ga", 0.6667, 0.6667, 0.166], ["Ga", 0.8333, 1.0, 0.166], ["Ga", 0.6667, 0.1667, 0.166], ["Ga", 0.8333, 0.5, 0.166], ["Ga", 0.0, 0.8333, 0.166], ["Ga", 1.0, 0.3333, 0.166], ["N", 0.0, 0.5, 0.1796], ["N", 0.1667, 0.8333, 0.1796], ["N", 0.0, 0.0, 0.1796], ["N", 0.1667, 0.3333, 0.1796], ["N", 0.3333, 0.6667, 0.1796], ["N", 0.3333, 0.1667, 0.1796], ["N", 0.5, 0.5, 0.1796], ["N", 0.6667, 0.8333, 0.1796], ["N", 0.5, 0.0, 0.1796], ["N", 0.6667, 0.3333, 0.1796], ["N", 0.8333, 0.6667, 0.1796], ["N", 0.8333, 0.1667, 0.1796], ["Ga", 0.0, 0.5, 0.2213], ["Ga", 0.1667, 0.8333, 0.2213], ["Ga", 0.0, 0.0, 0.2213], ["Ga", 0.1667, 0.3333, 0.2213], ["Ga", 0.3333, 0.6667, 0.2213], ["Ga", 0.3333, 0.1667, 0.2213], ["Ga", 0.5, 0.5, 0.2213], ["Ga", 0.6667, 0.8333, 0.2213], ["Ga", 0.5, 0.0, 0.2213], ["Ga", 0.6667, 0.3333, 0.2213], ["Ga", 0.8333, 0.6667, 0.2213], ["Ga", 0.8333, 0.1667, 0.2213], ["N", 0.1667, 0.6667, 0.2349], ["N", 0.3333, 1.0, 0.2349], ["N", 0.1667, 0.1667, 0.2349], ["N", 0.3333, 0.5, 0.2349], ["N", 0.5, 0.8333, 0.2349], ["N", 0.5, 0.3333, 0.2349], ["N", 0.6667, 0.6667, 0.2349], ["N", 0.8333, 1.0, 0.2349], ["N", 0.6667, 0.1667, 0.2349], ["N", 0.8333, 0.5, 0.2349], ["N", 0.0, 0.8333, 0.2349], ["N", 1.0, 0.3333, 0.2349], ["H", 0.3333, 1.0, 0.2567], ["H", 0.1667, 0.1667, 0.2567], ["H", 0.3333, 0.5, 0.2567], ["H", 0.5, 0.8333, 0.2567], ["H", 0.6667, 0.6667, 0.2567], ["H", 0.6667, 0.1667, 0.2567], ["H", 0.8333, 0.5, 0.2567], ["H", 0.0, 0.8333, 0.2567], ["H", 1.0, 0.3333, 0.2567], ["O", 0.9634, 0.0078, 0.9071], ["Hf", 0.8428, 0.3383, 0.9311], ["Sr", 0.2757, 0.3028, 0.8565], ["O", 0.3723, 0.0372, 0.7378], ["Hf", 0.4829, 0.8202, 0.9383], ["O", 0.5025, 0.4672, 0.9082], ["O", 0.5001, 0.4934, 0.9614], ["Hf", 0.0898, 0.8241, 0.8181], ["O", 0.6944, 0.8333, 0.6376], ["O", 0.0785, 0.8026, 0.6865], ["O", 0.2132, 0.0422, 0.9107], ["O", 0.8379, 0.1675, 0.6378], ["Hf", 0.047, 0.5009, 0.8153], ["N", 0.3128, 0.6358, 0.9586], ["Hf", 0.1366, 0.1461, 0.9349], ["N", 0.2938, 0.9231, 0.8053], ["O", 0.7865, 0.0595, 0.8401], ["Hf", 0.4098, 0.0693, 0.8358], ["O", 0.107, 0.3617, 0.7373], ["O", 0.3834, 0.6689, 0.6382], ["O", 0.6496, 0.4343, 0.7973], ["O", 0.9752, 0.0026, 0.9617], ["Hf", 0.757, 0.1424, 0.8014], ["Hf", 0.6547, 0.3873, 0.8386], ["O", 0.3949, 0.2, 0.8031], ["N", 0.2886, 0.2292, 0.7531], ["Sr", 0.8391, 0.5413, 0.6721], ["Hf", 0.4259, 0.2313, 0.7183], ["O", 0.7015, 0.3424, 0.6377], ["O", 0.7678, 0.7148, 0.7417], ["N", 0.3134, 0.822, 0.915], ["Hf", 0.8033, 0.8724, 0.9358], ["O", 0.1679, 0.4463, 0.8347], ["O", 0.4761, 0.2562, 0.8577], ["O", 0.6849, 0.8374, 0.8663], ["O", 0.9544, 0.035, 0.7294], ["Hf", 0.8905, 0.9022, 0.7639], ["O", 0.8572, 0.4463, 0.8464], ["O", 0.9079, 0.3298, 0.7933], ["O", 0.2669, 0.6929, 0.7225], ["O", 0.0074, 0.9769, 0.6398], ["Hf", 0.9621, 0.5691, 0.8803], ["O", 0.0138, 0.7496, 0.9008], ["O", 0.8906, 0.5379, 0.741], ["O", 0.3967, 0.4424, 0.8136], ["O", 0.5839, 0.418, 0.7437], ["O", 0.066, 0.238, 0.6843], ["Hf", 0.4477, 0.3766, 0.7789], ["Hf", 0.3471, 0.4746, 0.9341], ["O", 0.1898, 0.8412, 0.6352], ["Hf", 0.5761, 0.5852, 0.7201], ["O", 0.7956, 0.7441, 0.7949], ["N", 0.2168, 0.5943, 0.7862], ["Hf", 0.6783, 0.0241, 0.876], ["Hf", 0.5514, 0.6746, 0.6583], ["O", 0.981, 0.5041, 0.9624], ["O", 0.7301, 0.7064, 0.9106], ["O", 0.9418, 0.8565, 0.8441], ["Sr", 0.1016, 0.7598, 0.7355], ["Hf", 0.6587, 0.171, 0.6644], ["O", 0.6856, 0.3607, 0.9573], ["Hf", 0.1598, 0.9697, 0.6601], ["Hf", 0.995, 0.3285, 0.6568], ["N", 0.0533, 0.5002, 0.9076], ["Hf", 0.5746, 0.6403, 0.8799], ["O", 0.6736, 0.1005, 0.764], ["Hf", 0.3043, 0.975, 0.9389], ["Hf", 0.6723, 0.5207, 0.9343], ["O", 0.309, 0.1307, 0.636], ["Hf", 0.2596, 0.5496, 0.7481], ["Sr", 0.2364, 0.7078, 0.6689], ["O", 0.5587, 0.2307, 0.6913], ["O", 0.4325, 0.6584, 0.9098], ["Sr", 0.317, 0.3216, 0.6588], ["O", 0.6233, 0.1787, 0.8256], ["N", 0.1337, 0.6898, 0.8503], ["O", 0.7857, 0.4714, 0.9078], ["O", 0.6657, 0.9278, 0.9152], ["O", 0.5236, 0.0226, 0.6386], ["O", 0.0267, 0.5164, 0.6397], ["Hf", 0.7569, 0.8562, 0.8251], ["O", 0.6838, 0.0523, 0.6934], ["O", 0.4414, 0.5561, 0.758], ["Sr", 0.8444, 0.983, 0.6781], ["O", 0.9707, 0.6347, 0.7978], ["O", 0.4689, 0.9425, 0.8633], ["O", 0.2374, 0.1232, 0.695], ["O", 0.157, 0.8212, 0.9614], ["O", 0.8412, 0.2021, 0.9589], ["O", 0.405, 0.404, 0.7048], ["Sr", 0.8498, 0.2985, 0.7353], ["Hf", 0.7977, 0.5809, 0.7717], ["N", 0.07, 0.9152, 0.7761], ["O", 0.2897, 0.1329, 0.961], ["O", 0.8375, 0.0033, 0.7917], ["O", 0.8623, 0.3418, 0.6839], ["O", 0.8038, 0.6902, 0.9601], ["O", 0.2089, 0.0026, 0.8529], ["O", 0.6431, 0.8282, 0.9638], ["O", 0.6794, 0.6239, 0.6831], ["O", 0.2223, 0.309, 0.9083], ["O", 0.5166, 0.509, 0.6352], ["Hf", 0.3113, 0.7435, 0.8739], ["O", 0.1576, 0.3551, 0.6326], ["Hf", 0.2812, 0.0488, 0.7739], ["Hf", 0.1341, 0.2064, 0.7227], ["Hf", 0.0491, 0.9184, 0.8815], ["O", 0.1904, 0.3214, 0.9614], ["O", 0.561, 0.7703, 0.8112], ["O", 0.6468, 0.5567, 0.8528], ["Sr", 0.5201, 0.9275, 0.7305], ["Hf", 0.3686, 0.6018, 0.8142], ["O", 0.5127, 0.7097, 0.6998], ["Hf", 0.144, 0.6425, 0.9392], ["O", 0.7607, 0.2001, 0.8985], ["O", 0.4719, 0.9825, 0.9604], ["O", 0.4012, 0.637, 0.8577]]}, "definitions": "The barrier for holes is the channel's valence edge less the insulator's, and that for electrons is the insulator's conduction edge less the channel's. By our own rule, the glass's valence edge passes over one filled level for every 20 anions, which in oxides usually puts it 0.2 to 0.7 eV under the highest, and with nitrogen can put it further. Its conduction edge passes over up to as many empty levels that are spread over fewer than ten atoms.", "run_times": ["r²SCAN and HSE06 on the channel's crystal (4 atoms): 11 s on 16 vCPUs (Intel Xeon).", "melt, quench and vibrations of the glass with PET-MAD, 6 runs (95 atoms): 1,537 to 1,838 s each on 4 vCPUs (AMD EPYC).", "r²SCAN relaxation of the glass in the DFT code, 6 runs (95 atoms): 210 to 334 s each on 16 vCPUs (AMD EPYC).", "levels of the glass in the DFT code, once with HSE06 and twice with dielectric-dependent PBE0, 6 runs (95 atoms): 499 to 830 s each on 16 vCPUs (AMD EPYC, Intel Xeon).", "melt and quench of the insulator on the channel with PET-MAD, 10 runs (285 atoms): 581 to 1,818 s each on 16 vCPUs (AMD EPYC, Intel Xeon).", "r²SCAN relaxation of the stack in the DFT code, 10 runs (375 atoms): 458 to 1,048 s each on 16 vCPUs (AMD EPYC)."]}